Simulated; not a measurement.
{"series": "Loss of X from ReX3 as a radical, in the gas", "what_changes": "the ligand X", "about": "These values are gathered from the members' own records, and the series may have further members that aren't given here. A pair of members is compared in the methods that have both. The methods disagree on it if two put it in opposite orders, each by more than any stated margin, and it's otherwise too close to tell if one is within that margin. Signs are counted likewise. A percentage is null where the mean size is within the margin. Agreement between methods doesn't show that they're right.", "quantities": [{"quantity": "the reaction's enthalpy at 298 K, in kJ/mol", "methods_and_checks": ["Single points, in Gaussian bases, on PBE0-D3(BJ) structures, with shared vibrational and spin–orbit terms. CCSD(T) is in a triple-zeta basis, with MP2's correction to quadruple zeta. A member may never have been made. The check that follows covers only the members that are marked as within it. On 30 measured transition metals' bond enthalpies (nearly all to F, Cl or methyl, and none of them to Zr or Hf), ωB97M-V is off by a mean of 18 kJ/mol (4.8%), and passes the marks that were set beforehand."], "members": [{"member": "ReF3 (X = F)", "note": "It's within the check.", "ωB97M-V": 447.4, "PBE0-D3(BJ)": 420.8, "r²SCAN-D4": 455.9, "ωB97M(2)": 444.2, "CCSD(T)": 425.3}, {"member": "ReCl3 (X = Cl)", "note": "It's within the check. In ωB97M-V the triplet of ReCl3 is only 16 kJ/mol higher, which is too little to be sure of its spin.", "ωB97M-V": 316.8, "PBE0-D3(BJ)": 318.1, "r²SCAN-D4": 333.4, "ωB97M(2)": 315.7, "CCSD(T)": 300.3}, {"member": "ReBr3 (X = Br)", "note": "It's within the check.", "ωB97M-V": 249.6, "PBE0-D3(BJ)": 262.9, "r²SCAN-D4": 277.7, "ωB97M(2)": 263.2, "CCSD(T)": 250.2}, {"member": "ReI3 (X = I)", "note": "It's within the check.", "ωB97M-V": 186.4, "PBE0-D3(BJ)": 207.4, "r²SCAN-D4": 217.4, "ωB97M(2)": 210.2, "CCSD(T)": 198.3}], "agreement": {"margin": 4.0, "all methods": {"on_each_member's_sign": {"agree": 4, "disagree": 0}, "on_each_pair's_order": {"agree": 6, "disagree": 0}}, "PBE0-D3(BJ) against ωB97M-V": {"on_each_member's_sign": {"agree": 4, "disagree": 0}, "on_each_pair's_order": {"agree": 6, "disagree": 0}, "mean_difference": 2.25, "mean_absolute_difference_as_percent_of_the_mean_size": 5.2, "mean_absolute_difference_in_changes_between_members_as_percent_of_their_mean_size": 18.2}, "r²SCAN-D4 against ωB97M-V": {"on_each_member's_sign": {"agree": 4, "disagree": 0}, "on_each_pair's_order": {"agree": 6, "disagree": 0}, "mean_difference": 21.0, "mean_absolute_difference_as_percent_of_the_mean_size": 7.0, "mean_absolute_difference_in_changes_between_members_as_percent_of_their_mean_size": 9.3}, "ωB97M(2) against ωB97M-V": {"on_each_member's_sign": {"agree": 4, "disagree": 0}, "on_each_pair's_order": {"agree": 6, "disagree": 0}, "mean_difference": 8.27, "mean_absolute_difference_as_percent_of_the_mean_size": 3.5, "mean_absolute_difference_in_changes_between_members_as_percent_of_their_mean_size": 11.3}, "CCSD(T) against ωB97M-V": {"on_each_member's_sign": {"agree": 4, "disagree": 0}, "on_each_pair's_order": {"agree": 6, "disagree": 0}, "mean_difference": -6.52, "mean_absolute_difference_as_percent_of_the_mean_size": 4.3, "mean_absolute_difference_in_changes_between_members_as_percent_of_their_mean_size": 14.0}}}, {"quantity": "the length of the bond that breaks, in Å", "methods_and_checks": ["Relaxed in PBE0-D3(BJ), in the DFT code. On 33 measured gas-phase bond lengths, PBE0-D3(BJ) is off by a mean of 0.009 Å (0.5%), and passes the marks that were set beforehand."], "members": [{"member": "ReF3 (X = F)", "PBE0-D3(BJ)": 1.811}, {"member": "ReCl3 (X = Cl)", "PBE0-D3(BJ)": 2.242}, {"member": "ReBr3 (X = Br)", "PBE0-D3(BJ)": 2.383}, {"member": "ReI3 (X = I)", "PBE0-D3(BJ)": 2.571}]}]}